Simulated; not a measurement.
{"formula": "VMoS4", "space_group": "P-6m2", "property": "band gap", "method": {"name": "HSE06, without phonons or spin–orbit coupling", "program": "dft", "known_error": "In our tests on 44 magnetic insulators of 3d metals, HSE06 missed the measured gap, mostly an edge of absorption, by 0.7 eV on average, and was usually too wide."}, "notes": ["The least direct gap is taken within one spin.", "HSE06 can open a false gap in a magnetic chalcogenide, pnictide or intermetallic compound of V, Cr, Fe, Co or Ni that is really a metal, or make a real gap far too wide: in one of our tests three times the measured one.", "The remaining notes are on the crystal's structure and ground state.", "r²SCAN+rVV10 can give a metal moments that are too large, or that the real one lacks, and can choose the wrong order."], "caution": "The crystal's structure or ground state is in some doubt; see the notes after the results.", "structure": {"cell": {"a": 3.174, "c": 12.288}, "sites": [["V", "1a", 0, 0, 0], ["Mo", "1d", "1/3", "2/3", 0.5], ["S", "2g", 0, 0, 0.3735], ["S", "2h", "1/3", "2/3", 0.1204]], "relaxed_in": "r²SCAN+rVV10", "starting_structure": "a calculated one from the Open Quantum Materials Database"}, "values": {"band_gap_eV": 0.23, "gap_type": "indirect", "valence_top_at": "A", "conduction_bottom_at": "K", "least_direct_gap_eV": 0.68, "least_direct_gap_at": "K"}, "ground_state": {"method": "r²SCAN+rVV10", "program": "dft", "energy_above_hull_meV_per_atom": 7, "band_gap_eV": 0.0, "magnetic_order": "ferromagnetic", "kind_of_order_is_decided_in_this_method": false}, "notes_on_the_results": {"notes": ["Both edges belong to the majority spin.", "The remaining notes are on the crystal's structure and ground state.", "The magnetic order is undecided, since the lowest states are too close to rank with confidence.", "The ground state's bands, in r²SCAN+rVV10, touch or overlap only slightly, and that functional can close a real gap."]}, "run_times": {"this_property": ["HSE06 single point with band energies, 2 runs (6 atoms, 243 k-points, spin-polarised): 46 s (bands at 5 k-points) and 53 s (bands at 3 k-points) on 16 vCPUs (AMD EPYC).", "PBEsol+U single point, 3 runs (6 atoms, 50 k-points, spin-polarised): 8 to 18 s each on 4 vCPUs (AMD EPYC), summing to 42 s.", "PBEsol+U search for the lowest filling of the orbitals (6 atoms, 50 k-points, spin-polarised, light settings): 32 s on 4 vCPUs (AMD EPYC).", "PBEsol+U single point (6 atoms, 50 k-points, spin-polarised): 6 s on 4 vCPUs (AMD EPYC).", "HSE06 single point with band energies (6 atoms, 243 k-points, bands at 5 k-points, spin-polarised): 3.7 min on 16 vCPUs (AMD EPYC).", "Together these used 91 vCPU-minutes."]}}